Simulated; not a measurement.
{"formula": "Tl6TeO6", "space_group": "R-3", "property": "spin–orbit splittings at the band edges", "method": {"name": "r²SCAN with spin–orbit coupling", "program": "dft", "known_error": "In our tests on 11 semiconductors with no atom heavier than tellurium, r²SCAN's split-off energies were typically 5% under the measured ones (in Carrier and Wei, arXiv:cond-mat/0403409), while its gaps are usually too narrow, and its spin splittings have had only one test against measurement (Sakano et al., arXiv:1205.3005)."}, "notes": ["The bands, and so the gap, were made self-consistent with spin–orbit coupling, with no atom moved.", "The crystal has an inversion, which with time reversal keeps every level twofold, so no band's spins are split.", "Coordinates of k are in the reciprocal axes of the conventional cell.", "The remaining notes are on the crystal's structure and ground state.", "A crystal with this formula and space group has been made, but this one began from another, predicted structure, and needn't have the same arrangement of atoms.", "The gap in r²SCAN is typically 20 to 30% too narrow, by our tests."], "values": {"r²SCAN_gap_without_the_coupling_eV": 2.13, "r²SCAN_gap_with_the_coupling_eV": 2.03, "valence_top_at": "near k = (0.15, 0.1, 0.54)", "conduction_bottom_at": "near k = (0.4, −0.02, 0.48)", "valence_spin_splitting_meV": 0, "valence_spin_splitting_coefficient_α_eV_Å": 0, "conduction_spin_splitting_meV": 0, "conduction_spin_splitting_coefficient_α_eV_Å": 0}, "structure": {"cell": {"a": 9.646, "c": 9.427}, "sites": [["Tl", "18f", 0.0507, 0.2364, 0.6707], ["Te", "3a", 0, 0, 0], ["O", "18f", 0.0002, 0.1657, 0.119]], "relaxed_in": "r²SCAN", "starting_structure": "a guess, made by putting other elements into another crystal's structure, and relaxing or resizing it with learned potentials"}, "ground_state": {"method": "r²SCAN", "program": "dft", "energy_above_hull_meV_per_atom": 0, "magnetic_order": "none"}, "notes_on_the_results": {"notes": ["Without the coupling, neither edge is a threefold level that lies clear of the other bands, so no split-off energy is given."]}, "run_times": {"this_property": ["r²SCAN+SOC single point with band energies (13 atoms, 54 k-points, with a search for the band edges over many further k-points): 17 s on 16 vCPUs (Intel Xeon)."]}}